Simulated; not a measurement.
{"formula": "CaGa2", "space_group": "P6_3/mmc", "property": "relaxed structure and formation energy", "method": {"name": "r²SCAN", "program": "dft", "known_error": "On alloys and other crystals with few anions or none in our tests, it missed measured formation enthalpies by 0.05 eV per atom and volumes by 1.5% on average. Its competing phases and elements may have used any of our builds. Put on one zero, their energies agreed within 0.13 meV per atom in nine of ten, but about one magnetic run in fifty ended in another state."}, "notes": ["A learned potential took the relaxation's first steps, and DFT finished it. No distortion of lower symmetry was looked for, except any that an order of spins or orbitals brings, so the crystal may be unstable against one.", "The hull is built from a list of measured and predicted phases of these elements, in the same method. Most of those were relaxed by a learned potential and then loosely by DFT, which in a few left the potential's cell as it was.", "The states at the Fermi level are averaged over about 0.1 eV.", "The formation energy is relative to fcc Ca and α-Ga."], "caution": "Some of these results are doubtful; see the notes after them.", "structure": {"cell": {"a": 4.443, "c": 7.363}, "sites": [["Ca", "2b", 0, 0, 0.25], ["Ga", "4f", "1/3", "2/3", 0.0433]], "relaxed_in": "r²SCAN", "before_relaxation": {"source": "a calculated one from the Materials Project", "space_group": "P6_3/mmc", "cell": {"a": 4.443, "c": 7.388}, "sites": [["Ca", "2b", 0, 0, 0.25], ["Ga", "4f", "1/3", "2/3", 0.0425]]}}, "values": {"formation_energy_eV_per_atom": -0.601, "energy_above_hull_meV_per_atom": 0, "cohesive_energy_eV_per_atom": 3.19, "band_gap_eV": 0.0, "states_at_fermi_level_per_eV_per_atom": 0.09, "unenhanced_sommerfeld_coefficient_mJ_per_K2_per_mol_of_atoms": 0.22, "density_g_per_cm3": 4.74, "volume_Å3_per_atom": 20.98, "magnetic_order": "none", "dimensions_of_bonding": 3, "is_polar": false, "nearest_neighbours_Å": {"Ga–Ga": 2.64, "Ca–Ga": 2.98}, "neighbours": {"Ca": "12 Ga (6 at 2.98 and 6 at 3.35 Å) and 2 Ca at 3.68 Å", "Ga": "4 Ga (3 at 2.64 and 1 at 3.04 Å) and 6 Ca (3 at 2.98 and 3 at 3.35 Å)"}, "lowest_mixture_of_other_formulas": [{"formula": "Ca5Ga9", "space_group": "Cmcm", "share_of_atoms": 0.718, "formation_energy_eV_per_atom": -0.585, "structure_is_by_analogy": true}, {"formula": "Ca3Ga8", "space_group": "Immm", "share_of_atoms": 0.282, "formation_energy_eV_per_atom": -0.515, "structure_is_from": "the Materials Project"}], "energy_above_that_mixture_meV_per_atom": -36}, "measured": ["The measured enthalpy of formation is −0.402 ± 0.05 eV per atom, at 298 K, by liquid-gallium solution calorimetry, taken here to be of the form with space group P6_3/mmc (Reddy et al., Metallurgical and Materials Transactions B, 1999).", "The measured quadrupole coupling of its Ga atoms is 18.3 MHz, for ⁶⁹Ga, by nuclear magnetic resonance, on a powder (Haarmann et al., Chemistry – A European Journal, 2009).", "A measured enthalpy of formation is usually for about 298 K, and from the elements in their standard states. It includes zero-point motion and the heat that the compound and its elements take up from 0 K, which a calculated formation energy leaves out.", "Measured: formation enthalpy -116 kJ/mol (give or take 0.05, at 298 K, by liquid-gallium solution calorimetry).", "Measured: formation enthalpy -116 kJ/mol, or -0.402 eV per atom (give or take 0.05, at 298 K, by liquid-gallium solution calorimetry)."], "notes_on_the_results": {"notes": ["Another structure of this formula, one from the Materials Project in space group P6/mmm, lies 21 meV per atom above the crystal.", "Not all of this formula's structures in our list were calculated, and another may lie nearer to the crystal in energy than the one that is 21 meV per atom higher.", "The relaxed crystal is itself among the listed phases, one from the Materials Project, and the Materials Project or the COD lists a sample in its space group.", "No moments survive from a start with parallel spins.", "Its electrons could fill whole bands, but these overlap the next by at least 0.84 eV."]}, "run_times": {"relaxation_and_ground_state": ["r²SCAN single point, 4 runs (6 atoms): from 6 s (320 k-points, light settings) to 9 s (847 k-points) on 4 vCPUs (AMD EPYC), summing to 29 s.", "r²SCAN relaxation (6 atoms, 405 k-points, 6 steps): 12 s on 4 vCPUs (AMD EPYC).", "r²SCAN single point with band energies (6 atoms, 486 k-points, bands at 155 k-points): 18 s on 4 vCPUs (AMD EPYC).", "Together these used 3.9 vCPU-minutes."]}}